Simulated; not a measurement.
{"material": "amorphous SiO₂/largely crystalline HfO₂ with an oxide layer of 50% Cs and 50% Hg", "family": "dipole layers between amorphous silica and largely crystalline hafnia", "design": {"dopant": "Hg", "codopant": "Cs", "share": 50}, "added_cations_1e14_per_cm2": {"Cs": 3.63, "Hg": 3.63}, "method": "Learned potentials made this structure. NEP89 quenched the two films, and PET-MAD relaxed them, and then, with every mass set to 25 u, melted the middle of the stack at 5000 K, held it at 3200 K for 4.5 ps, cooled it to 1400 K in 9 ps and then to 100 K, and relaxed it. r²SCAN at 500 eV (PAW, Γ point, dipole correction) then relaxed it for up to 12 steps, towards 0.12 eV/Å. Atoms tagged 0 stayed where the potentials put them, and those tagged 2 moved as one body. The undoped stacks' and crystalline oxides' values were calculated beforehand in the DFT code, with the same PAW files. A threshold shift is the vacuum step of a blank, which is the same stack with a layer of HfO₂, less this stack's.", "check_against_measurements": "This method missed its check: for six elements, differences between mean shifts were 0.32 V off, where 0.25 was allowed and predicting no change gives 0.44. That supports a large change's direction, and not its size. The other quantities are unchecked. No measured shift was compared for Cs. No measured shift was compared for Hg.", "limits": "There is no silicon channel, gate metal or fixed charge, and the layer was put at the interface by hand. The potentials have no explicit long-range electrostatics. PET-MAD's energies favour large dipoles more than r²SCAN's do, so it probably exaggerates differences between layers. The slab's free faces can set its gap. The melt's height is fixed by an assumed volume for each oxide, which the added thickness mostly repeats.", "note": "This is one small glass. Its step scatters from glass to glass by 0.6 to 1.2 V, depending on the layer, so only the mean of many is a prediction. A state's shares are as the DFT code divides it among the atoms, and another division would give other shares.", "zero_of_the_shifts": "The blank only adds HfO₂ to HfO₂, which should shift nothing, yet its vacuum step lies 0.26 ± 0.05 V from that of the stack with no layer, for an unknown cause. So the zero of these shifts is unsure by about that much, and those from the blank were mostly more negative than the measured ones.", "threshold_shift_of_all_cells_V": {"mean": -1.656, "standard_error": 0.107, "cells": 99, "mean_from_the_stack_with_no_layer": -1.392}, "left_out_of_the_mean_because": "the gap was under 0.2 eV", "r2SCAN": {"vacuum_step_hafnia_less_silica_eV": -0.045, "slab_gap_eV": 0.081, "highest_filled_state_shares": {"Si": 0.0, "O": 0.82, "Hf": 0.05, "Cs": 0.0, "Hg": 0.13}, "lowest_empty_state_shares": {"Si": 0.01, "O": 0.6, "Hf": 0.03, "Cs": 0.02, "Hg": 0.34}, "threshold_shift_V": -1.871, "largest_force_left_eV_per_angstrom": 0.877, "dopants": {"Cs": {"effective_coordination_number": 4.28, "oxygen_bond_angstrom": 3.003, "share_of_its_oxygens_on_Si": 0.27, "share_of_its_oxygens_on_Hf": 0.73}, "Hg": {"effective_coordination_number": 2.21, "oxygen_bond_angstrom": 2.105, "share_of_its_oxygens_on_Si": 0.44, "share_of_its_oxygens_on_Hf": 0.56}}, "Si_O_Si_bridges": 46, "oxygens_on_one_Si": 4, "O_O_bonds": 0}, "structure_from_the_learned_potentials": {"cell_angstrom": [10.5, 10.5, 30.0], "elements": "Si Si O O Si O Si O O O O O Si O O O Si O O O O Si O O Si O O O O O Si O O O O O O Si O O Si O O O Si O O O O O O Si O Si O O O Si O Si Si O Si Si Si Si Si O Si O Si O O O O Hf O Hf O O Hf O O Hf Hf Hf O Hf Hf O Hf O O O O O O O O Hf Hf O O O Hf Hf O Hf O O O O O Hf O O Hf Hf O O O Hf O O O O O Hf O O O Hf Hf O O O O Hf Hf Hf O O O O Cs Hg Cs Hg O O O Cs Hg Cs O O Hg O", "tags": "11101100101010010100111100111001100011101110011100100000011110100000011022212222111112112111122221212221221222112112221111211121112221221121212111111111111111", "positions_angstrom": [[1.256, 7.217, 12.922], [10.215, 5.627, 10.822], [9.777, 7.098, 10.182], [8.092, 8.083, 7.89], [0.251, 3.046, 9.218], [10.254, 2.895, 13.298], [3.524, 4.917, 7.915], [3.116, 3.634, 6.971], [1.586, 9.608, 10.161], [4.098, 6.416, 5.423], [4.199, 3.203, 11.524], [0.769, 2.7, 5.994], [0.437, 9.759, 11.294], [2.774, 8.664, 6.393], [2.64, 6.227, 7.556], [7.814, 1.392, 9.664], [5.498, 5.743, 6.056], [0.394, 4.612, 9.739], [1.29, 6.825, 5.468], [4.812, 10.078, 5.987], [3.843, 8.372, 10.406], [4.551, 4.554, 10.721], [0.76, 5.946, 12.007], [3.623, 0.537, 10.92], [6.309, 0.128, 6.182], [5.06, 5.32, 7.562], [5.398, 8.168, 12.484], [4.32, 5.922, 11.545], [3.537, 4.595, 9.472], [6.863, 2.955, 7.625], [2.055, 2.389, 6.95], [5.283, 1.965, 9.561], [2.84, 7.588, 12.769], [10.346, 6.828, 7.809], [1.585, 2.335, 8.508], [8.13, 5.674, 8.903], [9.544, 9.932, 10.475], [8.191, 0.308, 10.809], [5.825, 1.301, 12.233], [6.619, 6.899, 5.999], [10.141, 1.856, 12.152], [10.36, 2.272, 10.551], [8.037, 8.378, 12.902], [3.594, 10.123, 8.422], [2.75, 7.057, 6.162], [8.718, 5.049, 11.315], [6.184, 4.542, 10.426], [6.965, 7.017, 10.812], [6.418, 1.572, 5.422], [9.166, 7.465, 5.568], [7.02, 9.675, 10.921], [3.431, 10.082, 6.816], [10.021, 4.987, 6.057], [7.791, 7.989, 6.282], [2.642, 0.963, 6.452], [6.151, 4.342, 5.448], [6.517, 0.387, 7.766], [4.096, 7.514, 11.762], [0.476, 8.52, 12.351], [3.18, 9.81, 9.964], [4.786, 1.677, 11.123], [9.66, 3.036, 7.977], [7.449, 5.542, 10.368], [9.029, 7.041, 8.729], [10.364, 6.546, 6.198], [6.956, 3.012, 5.992], [6.589, 1.735, 8.652], [8.534, 3.008, 5.595], [9.867, 3.431, 6.403], [0.673, 0.554, 12.258], [6.885, 8.32, 11.797], [7.341, 9.453, 5.729], [5.947, 7.414, 24.572], [8.339, 9.163, 22.564], [3.139, 0.413, 24.519], [5.802, 3.97, 18.525], [5.618, 2.164, 22.761], [9.756, 0.41, 23.05], [5.946, 0.414, 24.572], [3.09, 9.165, 22.562], [0.164, 7.745, 19.174], [7.166, 4.925, 17.437], [6.857, 0.198, 20.3], [0.162, 3.803, 19.273], [8.477, 6.414, 17.223], [7.091, 9.163, 24.149], [4.172, 7.519, 21.037], [5.002, 0.839, 19.188], [4.505, 7.414, 23.045], [2.003, 4.361, 19.827], [10.468, 0.511, 19.053], [4.82, 5.496, 19.418], [10.277, 0.289, 17.036], [5.618, 5.663, 22.76], [3.089, 2.165, 22.563], [0.697, 0.41, 24.575], [3.089, 5.667, 22.563], [9.588, 3.912, 20.972], [8.387, 3.915, 24.524], [8.062, 5.822, 20.47], [1.843, 5.661, 24.15], [5.946, 3.915, 24.574], [0.368, 9.162, 22.762], [9.254, 2.296, 18.871], [7.092, 5.663, 24.15], [1.842, 2.161, 24.15], [2.12, 7.19, 19.488], [7.092, 2.163, 24.15], [0.697, 3.912, 24.578], [3.138, 3.914, 24.518], [4.309, 2.78, 19.629], [9.667, 5.569, 18.917], [8.339, 2.165, 22.566], [3.2, 9.108, 20.309], [6.938, 7.32, 21.22], [3.139, 7.414, 24.521], [9.755, 7.411, 23.05], [4.506, 3.915, 23.046], [4.113, 0.326, 20.937], [9.467, 0.621, 20.896], [7.061, 4.03, 20.317], [3.222, 5.824, 20.395], [0.367, 5.662, 22.763], [1.295, 2.0, 19.103], [10.348, 7.424, 17.275], [7.751, 7.27, 18.965], [0.366, 2.162, 22.765], [2.932, 2.937, 18.166], [6.599, 2.05, 18.641], [1.119, 3.924, 17.262], [0.699, 7.411, 24.575], [1.844, 9.16, 24.149], [9.755, 3.911, 23.051], [9.618, 7.384, 20.928], [8.388, 7.414, 24.524], [8.388, 0.412, 24.522], [3.661, 1.194, 17.661], [7.834, 8.909, 20.489], [4.506, 0.415, 23.047], [7.937, 2.076, 20.356], [5.617, 9.164, 22.759], [1.309, 9.546, 19.583], [8.339, 5.666, 22.565], [4.303, 3.986, 17.167], [6.91, 3.602, 13.398], [6.693, 0.053, 14.319], [4.749, 7.246, 16.887], [0.986, 5.435, 15.886], [0.981, 6.983, 14.479], [7.569, 7.903, 16.185], [8.617, 1.163, 12.129], [9.016, 2.611, 15.961], [8.652, 6.891, 14.096], [2.056, 0.024, 15.098], [9.271, 9.28, 19.067], [4.445, 9.385, 18.836], [8.799, 9.511, 16.473], [9.063, 5.459, 15.429]]}, "structure_after_r2SCAN": {"cell_angstrom": [10.5, 10.5, 30.0], "elements": "Si Si O O Si O Si O O O O O Si O O O Si O O O O Si O O Si O O O O O Si O O O O O O Si O O Si O O O Si O O O O O O Si O Si O O O Si O Si Si O Si Si Si Si Si O Si O Si O O O O Hf O Hf O O Hf O O Hf Hf Hf O Hf Hf O Hf O O O O O O O O Hf Hf O O O Hf Hf O Hf O O O O O Hf O O Hf Hf O O O Hf O O O O O Hf O O O Hf Hf O O O O Hf Hf Hf O O O O Cs Hg Cs Hg O O O Cs Hg Cs O O Hg O", "tags": "11101100101010010100111100111001100011101110011100100000011110100000011022212222111112112111122221212221221222112112221111211121112221221121212111111111111111", "positions_angstrom": [[1.17, 7.254, 12.888], [10.181, 5.622, 10.829], [9.774, 7.098, 10.181], [8.092, 8.083, 7.89], [0.244, 3.051, 9.214], [10.336, 2.8, 13.292], [3.524, 4.917, 7.915], [3.116, 3.634, 6.971], [1.549, 9.646, 10.034], [4.098, 6.416, 5.423], [4.141, 3.18, 11.499], [0.769, 2.7, 5.994], [0.404, 9.752, 11.164], [2.774, 8.664, 6.393], [2.64, 6.227, 7.556], [7.851, 1.442, 9.622], [5.498, 5.743, 6.056], [0.381, 4.611, 9.756], [1.29, 6.825, 5.468], [4.812, 10.078, 5.987], [3.714, 8.301, 10.38], [4.545, 4.539, 10.713], [0.717, 5.938, 12.032], [3.654, 0.458, 10.936], [6.309, 0.128, 6.182], [5.06, 5.32, 7.562], [5.338, 8.211, 12.372], [4.293, 5.884, 11.596], [3.527, 4.612, 9.475], [6.863, 2.955, 7.625], [2.055, 2.389, 6.95], [5.321, 1.924, 9.627], [2.791, 7.519, 12.809], [10.346, 6.828, 7.809], [1.585, 2.335, 8.508], [8.13, 5.674, 8.903], [9.499, 9.882, 10.353], [8.194, 0.3, 10.704], [5.677, 1.362, 12.401], [6.619, 6.899, 5.999], [10.12, 1.828, 12.112], [10.285, 2.27, 10.522], [7.964, 8.594, 12.703], [3.594, 10.123, 8.422], [2.75, 7.057, 6.162], [8.687, 5.085, 11.34], [6.158, 4.547, 10.418], [6.924, 7.045, 10.731], [6.418, 1.572, 5.422], [9.166, 7.465, 5.568], [6.908, 9.766, 10.751], [3.431, 10.082, 6.816], [10.021, 4.987, 6.057], [7.791, 7.989, 6.282], [2.642, 0.963, 6.452], [6.151, 4.342, 5.448], [6.517, 0.387, 7.766], [4.015, 7.484, 11.745], [0.454, 8.52, 12.211], [3.151, 9.785, 9.935], [4.749, 1.656, 11.158], [9.66, 3.036, 7.977], [7.432, 5.537, 10.368], [9.029, 7.041, 8.729], [10.364, 6.546, 6.198], [6.956, 3.012, 5.992], [6.589, 1.735, 8.652], [8.534, 3.008, 5.595], [9.867, 3.431, 6.403], [0.655, 0.529, 12.128], [6.792, 8.395, 11.62], [7.341, 9.453, 5.729], [4.796, 7.823, 24.275], [7.188, 9.572, 22.268], [1.988, 0.822, 24.222], [4.661, 4.367, 18.261], [4.467, 2.573, 22.464], [8.605, 0.819, 22.753], [4.795, 0.823, 24.275], [1.938, 9.574, 22.265], [-0.95, 8.161, 18.836], [5.927, 5.266, 16.94], [5.694, 0.584, 19.988], [-0.945, 4.142, 19.013], [7.386, 6.632, 16.927], [5.939, 9.572, 23.852], [3.016, 7.926, 20.721], [3.873, 1.193, 18.906], [3.354, 7.823, 22.748], [0.878, 4.748, 19.558], [9.317, 0.902, 18.751], [3.681, 5.87, 19.148], [9.279, 0.652, 16.72], [4.467, 6.072, 22.463], [1.938, 2.574, 22.266], [-0.454, 0.819, 24.278], [1.938, 6.076, 22.266], [8.454, 4.397, 20.666], [7.236, 4.324, 24.227], [7.049, 6.158, 20.187], [0.691, 6.07, 23.853], [4.795, 4.324, 24.277], [-0.784, 9.571, 22.465], [8.116, 2.655, 18.575], [5.94, 6.072, 23.853], [0.691, 2.57, 23.853], [0.949, 7.56, 19.173], [5.94, 2.572, 23.853], [-0.454, 4.321, 24.281], [1.986, 4.322, 24.221], [3.212, 3.159, 19.344], [8.544, 5.903, 18.552], [7.188, 2.574, 22.269], [2.03, 9.516, 20.043], [5.832, 7.716, 20.749], [1.988, 7.823, 24.224], [8.603, 7.82, 22.753], [3.354, 4.324, 22.749], [2.959, 0.721, 20.627], [8.239, 0.886, 20.557], [5.969, 4.431, 19.956], [2.088, 6.234, 20.112], [-0.784, 6.071, 22.466], [0.17, 2.352, 18.91], [9.212, 7.838, 16.923], [6.587, 7.58, 18.658], [-0.785, 2.571, 22.468], [1.8, 3.273, 17.946], [5.46, 2.441, 18.334], [0.001, 4.171, 17.042], [-0.453, 7.82, 24.278], [0.692, 9.569, 23.852], [8.603, 4.32, 22.754], [8.521, 7.814, 20.581], [7.237, 7.823, 24.228], [7.237, 0.821, 24.226], [2.536, 1.577, 17.365], [6.781, 9.382, 20.19], [3.355, 0.824, 22.75], [6.766, 2.442, 20.032], [4.466, 9.573, 22.462], [0.117, 9.917, 19.31], [7.188, 6.075, 22.268], [3.115, 4.368, 16.883], [4.425, 4.546, 14.413], [6.805, 0.181, 13.805], [3.771, 7.753, 16.735], [0.314, 5.68, 15.772], [0.759, 7.14, 14.424], [6.583, 8.194, 15.875], [8.607, 1.065, 12.089], [8.208, 2.916, 15.304], [8.235, 7.051, 13.929], [1.306, 0.21, 15.226], [8.071, 9.679, 18.618], [3.25, 9.769, 18.544], [7.99, 9.716, 16.063], [8.295, 5.651, 15.308]]}, "run_times": ["melt and quench of 2 cells with the learned potential PET-MAD, 64 runs (158 atoms): 2,548 to 8,130 s each on 4 vCPUs (AMD EPYC, Intel Xeon).", "r²SCAN relaxation, 119 runs (158 atoms): 164 to 1,508 s each on 16 vCPUs (AMD EPYC, Intel Xeon).", "HSE06 single point, 3 runs (158 atoms): 474 to 675 s each on 16 vCPUs (AMD EPYC)."]}